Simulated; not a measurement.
{"formula": "Zr2CrRh", "space_group": "P4/mmm", "property": "electric field gradients and quadrupole couplings", "method": {"name": "r²SCAN", "program": "dft", "known_error": "In our tests on 74 crystals, none a known magnet or with a U, 83 quadrupole couplings lay typically 10% from the measured ones, but small ones can be far off, and in four salts with nearly degenerate d orbitals Fe's Mössbauer splittings were mostly 1.6 to 3 times too large."}, "notes": ["The gradients are for atoms at rest. Vzz is the tensor's principal value of largest size. A coupling is the size of eQVzz/h, for the isotope's tabulated quadrupole moment Q (Stone, IAEA, INDC(NDS)-0833, 2021).", "The gradients are those of the magnetic state, whose order, uneven filling of the orbitals or slight distortion can give a site a gradient or an asymmetry that the structure's symmetry forbids. Where it makes a site's atoms differ, the largest is given. An NQR line leaves out the hyperfine field of that order, which would split it.", "The remaining notes are on the crystal's structure and ground state.", "r²SCAN puts the magnetic metals Cr, Fe and Co too low in energy beside many of their compounds, so one that has been made can seem unstable, most of all where that element is among its competing phases.", "r²SCAN can give a metal moments that are too large, or that the real one lacks, and can choose the wrong order."], "caution": "Some of these results are doubtful; see the notes after them.", "values": {"sites": {"Zr": {"Vzz_1e21_V_per_m2": -0.56, "asymmetry": 0.0, "isotope": "91Zr", "quadrupole_coupling_size_MHz": 2.37, "highest_NQR_line_MHz": 0.71}, "Cr": {"Vzz_1e21_V_per_m2": 2.29, "asymmetry": 0.0, "Vzz_axis": "along c", "isotope": "53Cr", "quadrupole_coupling_size_MHz": 8.29, "highest_NQR_line_MHz": 4.15}, "Rh": {"Vzz_1e21_V_per_m2": -5.04, "asymmetry": 0.0}}}, "structure": {"cell": {"a": 3.261, "c": 6.594}, "sites": [["Zr", "2g", 0, 0, 0.2506], ["Cr", "1c", 0.5, 0.5, 0], ["Rh", "1d", 0.5, 0.5, 0.5]], "relaxed_in": "r²SCAN", "starting_structure": "a calculated one from the Alexandria database"}, "ground_state": {"method": "r²SCAN", "program": "dft", "energy_above_hull_meV_per_atom": 86, "magnetic_order": "antiferromagnetic"}, "notes_on_the_results": {"notes": ["By Löwdin's projections, Cr's d orbitals hold 5.15 electrons, and dxy + dx²−y² − (dxz + dyz)/2 − dz² is −0.08, with z along the axis of Vzz. These counts move charge from anions to cations, so they compare only between sites with like neighbours, and to about 0.03 electron. A positive imbalance makes Vzz more positive, but uneven p orbitals, which aren't counted, often outweigh it.", "At Zr and Rh, a coarser mesh of k-points may change the gradient by up to a quarter, or by 0.04 × 10²¹ V/m² where it is small."]}, "run_times": {"this_property": ["r²SCAN single point with electric field gradients, 2 runs (8 atoms, spin-polarised): 42 s (2,888 k-points) and 42 s (1,350 k-points) on 16 vCPUs (Intel Xeon).", "r²SCAN single point (8 atoms, 1,536 k-points, spin-polarised): 28 s on 16 vCPUs (Intel Xeon).", "Together these used 30 vCPU-minutes."]}}